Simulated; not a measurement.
{"formula": "KIn2TaCl8", "space_group": "P-1", "property": "refractive index and optical absorption", "method": {"name": "r²SCAN+rVV10 by independent particles, moved to HSE06's gap, without excitons, local fields, phonons or spin–orbit coupling", "program": "dft", "known_error": "In our tests on 54 crystals with direct gaps over 1.2 eV, it missed the refractive index measured below the gap by 3% on average, while Abbe numbers were about a quarter too high, and absorption near the edge was often only half the measured."}, "notes": ["Local fields would lower the index and the absorption most for light polarised perpendicular to its layers. In our tests on four layered semiconductors, that index less the one within the layers was 0.2 to 0.6 too high, so a large birefringence may be half the real one, and a small one many times too small or of the wrong sign.", "The onsets share the error of HSE06's gap. We have no test on such crystals, and in our tests on other compounds of early transition metals HSE06 was usually wider than the measured gap, mostly an edge of absorption, by 0.4 to 1.0 eV.", "Coordinates of k are in the reciprocal axes of the conventional cell."], "caution": "Some of these results are doubtful; see the notes after them.", "values": {"refractive_index_at_long_wavelengths": 2.17, "electronic_permittivity": 4.72, "refractive_index_at_589_nm": 1.81, "refractive_index_at_589_nm_by_polarisation": {"at 55° from a": 1.45, "at 35° from b": 2.09, "at 43° from a": 2.1}, "birefringence_at_long_wavelengths": 0.263, "birefringence_at_589_nm": 0.646, "abbe_number": null, "onset_of_direct_absorption_at_1_per_μm_eV": 1.68, "onset_above_band_gap_eV": 0.29, "onset_of_direct_absorption_at_10_per_μm_eV": 1.8, "direct_absorption_at_589_nm_per_μm": 16, "efficiency_of_an_ideal_solar_cell_0.5_μm_thick_by_direct_absorption_percent": 22.9}, "structure": {"cell": {"a": 6.384, "b": 6.963, "c": 8.395, "alpha": 76.02, "beta": 80.62, "gamma": 75.72}, "sites": [["K", "1a", 0, 0, 0], ["In", "2i", 0.4308, 0.4457, 0.2627], ["Ta", "1b", 0, 0, 0.5], ["Cl", "2i", -0.0651, 0.2731, 0.2655], ["Cl", "2i", 0.0876, 0.2263, 0.6358], ["Cl", "2i", 0.3608, 0.9116, 0.3909], ["Cl", "2i", 0.4896, 0.7536, -0.0053]], "relaxed_in": "r²SCAN+rVV10", "starting_structure": "a calculated one from the Alexandria database"}, "ground_state": {"method": "r²SCAN+rVV10", "program": "dft", "energy_above_hull_meV_per_atom": 70, "magnetic_order": "none"}, "notes_on_the_results": {"notes": ["Every transition is moved up by 0.48 eV, which makes the least direct gap 1.60 eV, as in HSE06. The band gap in HSE06 is 1.39 eV, and without phonons nothing is absorbed between the two.", "The transition across r²SCAN+rVV10's least direct gap, at the zone-boundary point k = (0.5, 0.5, 0), is weak: its Kane energy 2|p|²/m is 0.07 eV, as a mean over polarisations. No transition at that point up to 3.0 eV higher has a mean Kane energy of 1 eV.", "Some polarisation reaches 1 per μm at 1.61 eV, and at 1.79 eV all of them do, a spread of 0.17 eV. The first polarisation lies at 15° from a and the last at 35° from c, 65° apart.", "Up to 9 eV, the mean ε₂, smoothed by 0.1 eV, has 5 peaks, of which the lowest in energy and the most prominent are 4.6 at 1.9 eV, 2.9 at 2.5 eV, 4.4 at 4.9 eV and 3.4 at 7.7 eV.", "Light of 589 nm lies above the direct gap, so the index there is the real part of a complex one, which we haven't tested and which can change fast with the wavelength. The mean index doesn't rise from 656 nm to 486, where it is 2.79 and 1.77, so it has no Abbe number.", "Sunlight (AM1.5G) offers 33.3 mA/cm² above the band gap of 1.39 eV, of which a film 500 nm thick on a mirror, with no reflection at its front, absorbs 23.0 by direct transitions. With only the radiative loss of a perfect absorber with that gap, a film's efficiency would be 22.9%.", "Spin–orbit coupling, which is left out, narrows the least direct gap by 0.06 eV, and may move the onsets by as much.", "The remaining notes are on the crystal's structure and ground state.", "The crystal's relaxation moved far from the starting structure.", "At its size, the gap in r²SCAN+rVV10 is typically 20 to 40% too narrow, by our tests, and can be under half the real one."]}, "run_times": {"this_property": ["HSE06 single point with band energies (12 atoms, 60 k-points, bands at 8 k-points): 34 s on 32 vCPUs (Intel Xeon).", "HSE06 single point (12 atoms, 60 k-points): 18 s on 32 vCPUs (Intel Xeon).", "r²SCAN+rVV10 single point with independent-particle optics (12 atoms, 100 k-points, 50-point k-mesh for the optics, 119 bands, k·p interpolation between the k-points): 37 s on 16 vCPUs (Intel Xeon).", "r²SCAN+rVV10 single point with independent-particle optics (12 atoms, 100 k-points, 1 k-point for the optics, 25 empty bands): 31 s on 16 vCPUs (Intel Xeon).", "Together these used 46 vCPU-minutes."]}}